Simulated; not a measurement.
{"material": "amorphous Ta₆₇Zr₃₃ oxide", "family": "amorphous high-κ oxides", "design": {"base": "Ta", "second": "Zr", "second_percent": 33, "third": null, "third_percent": 0, "fourth": null, "fourth_percent": 0, "nitrogen": 0}, "nominal_atomic_percent": {"O": 70.01, "Ta": 20.09, "Zr": 9.9}, "method": "The learned potential PET-MAD-S 1.6 cooled 6 melts of about 100 atoms (starting temperature 4200 to 4500 K) at 93 to 99 K/ps, with its pressure corrected to DFT's, to 45% of their starting temperature, and then to 300 K in a few ps. r²SCAN+rVV10 then relaxed each glass's atoms and volume at 0 K. Springs kept the hot anions from pairing. So fast a quench leaves more disorder than a real glass has, and the composition may really crystallise or unmix. VASP then calculated the cells in r²SCAN+rVV10 at one k-point, without spin. A cell counts as relaxed if no force is over 0.15 eV/Å. A learned potential proposes how the ions follow a strain or a field, and directions in which it slides are pinned. That can leave one cell's modulus a fifth too high. The moduli are Voigt's averages, an upper bound. Neighbours are counted within 1.32 times the cation's usual distance to its three nearest anions, and their means are over the cations. The mean bond length averages each kind of bond's median. The formation energy is from the elements' crystals and molecules, whose runs had their own cutoff and k-meshes, with no correction. The electrons' responses are plain r²SCAN's. The spectrum is of independent electrons on a finer mesh, with the empty bands raised by HSE06's shift. Tauc's line is fitted where α is 30,000 to 200,000 per cm, and no gap is given where it ends well below the cells' lowest transitions. The index is at 633 nm, from ε∞ in a finite field, with that spectrum's dispersion.", "check_against_measurements": {"summary": "Against measurements on dense films and bulk glasses of oxides and oxynitrides, this method's mean error, and its root-mean-square error in a change, were: density 1% low and 5% (45 cases); Young's modulus 18% low and 21% (29 cases); index 1% high and 3% (34 cases); dielectric constant κ 3% low and 37% (76 cases); Tauc gap 13% low and 23% (31 cases, and 1 with no value). Over amorphous materials of all sorts, they were 1% high and 2% for 50 bond lengths, and 1% high and 13% for 53 coordination numbers. No formation energy or thermal conductivity was compared.", "properties": {"density": {"bar": "met", "least_change_taken_as_resolved": "12%"}, "Young's modulus": {"bar": "missed, with an error in a change of 21% (23% among films), against a bar of 11% and 64% for predicting no change", "least_change_taken_as_resolved": "26%"}, "refractive index": {"bar": "missed, with an error in a change of 4.1% among films, against a bar of 3.5% and 19% for predicting no change", "least_change_taken_as_resolved": "7%"}, "dielectric constant κ": {"bar": "missed, with an error in a change of 37% (45% among films), against a bar of 15% and 90% for predicting no change", "least_change_taken_as_resolved": "57%"}, "Tauc gap": {"bar": "missed, with an error in a change of 23%, against a bar of 9% and 39% for predicting no change", "least_change_taken_as_resolved": "26%"}, "mean bond length": {"bar": "missed, with an error in a change of 2.7% among films, against a bar of 2% and 22% for predicting no change", "least_change_taken_as_resolved": "4%"}, "mean coordination number": {"bar": "missed, with an error in a change of 13% (15% among films), against a bar of 10% and 69% for predicting no change", "least_change_taken_as_resolved": "17%"}}}, "known_limit": "In the comparison with measurements, five of nine films with much La or Zr had a calculated κ of 1.6 to 1.8 times the measured one, though two of LaLuO₃ had a third too little. So a rise in κ that comes from adding either may not be real.", "density_g_per_cm3": {"mean": 7.109, "standard_error": 0.077, "cells": 6}, "youngs_modulus_gpa": {"mean": 104.063, "standard_error": 6.502, "cells": 6}, "refractive_index": {"mean": 2.148, "standard_error": 0.005, "cells": 4}, "static_dielectric_constant": {"mean": 20.684, "standard_error": 1.034, "cells": 4}, "tauc_gap_ev": {"mean": 4.813, "standard_error": 0.022, "cells": 4}, "mean_coordination": {"mean": 5.905, "standard_error": 0.062, "cells": 6}, "mean_bond_length_angstrom": {"mean": 2.019, "standard_error": 0.006, "cells": 6}, "formation_energy_ev_per_atom": {"mean": -3.211, "standard_error": 0.006, "cells": 6}, "reuss_lower_bound_on_youngs_modulus_gpa": 91.258, "neighbours": {"O": {"Ta": {"number": 1.644, "median_distance_angstrom": 1.963}, "Zr": {"number": 0.885, "median_distance_angstrom": 2.125}}, "Ta": {"O": {"number": 5.725, "median_distance_angstrom": 1.963}}, "Zr": {"O": {"number": 6.271, "median_distance_angstrom": 2.125}}}, "spectrum": {"note": "Near and below the gap it includes the defect states that so fast a quench leaves.", "photon_energy_ev": [3.8, 4.3, 4.8, 5.3, 5.8, 6.3, 6.8, 7.3, 7.8], "epsilon_2": [0.0, 0.0, 0.02, 0.759, 2.797, 4.774, 5.81, 5.855, 5.5]}, "notes_on_the_results": {"remarks": ["HSE06's highest filled and lowest empty levels at Γ, which may be a defect's, lie 4.80, 4.88, 4.77, 4.91 eV apart in the cells. It puts the six levels on each side of the gap 1.07 eV further apart, on average, than r²SCAN does.", "Tauc's line is fitted to the cells' mean r²SCAN spectrum of independent electrons, raised by that much, where α is 30,000 to 200,000 cm⁻¹. α first reaches 10,000 cm⁻¹ at 5.00 eV and 100,000 cm⁻¹ at 5.40 eV.", "The cells' own indices are 2.155, 2.149, 2.134, 2.154, and those cells' mean density is 7.131 g/cm³."]}, "run_times": ["melt and quench on the learned potential PET-MAD-S 1.6 (with VASP's single points, to correct its pressure), 6 runs (97 to 100 atoms): 3,324 to 7,457 s each on 4 vCPUs (AMD EPYC, Intel Xeon).", "r²SCAN+rVV10 relaxation in VASP, 6 runs (97 to 100 atoms): 479 to 2,809 s each on 16 vCPUs (AMD EPYC, Intel Xeon).", "r²SCAN response to a field in VASP, 4 runs (100 atoms): 1,659 to 3,192 s each on 16 vCPUs (AMD EPYC).", "r²SCAN+rVV10 force constants in VASP, 4 runs (100 atoms): 676 to 943 s each on 16 vCPUs (AMD EPYC).", "r²SCAN+rVV10 elastic constants in VASP, 6 runs (97 to 100 atoms): 937 to 1,542 s each on 16 vCPUs (AMD EPYC, Intel Xeon).", "HSE06 levels in VASP, 4 runs (100 atoms): 219 to 404 s each on 16 vCPUs (AMD EPYC).", "r²SCAN optical spectrum in VASP, 4 runs (100 atoms): 920 to 1,114 s each on 16 vCPUs (AMD EPYC)."]}